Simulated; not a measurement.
{"formula": "RbFeNbS3", "space_group": "P2_1/m", "property": "effective masses", "method": {"name": "r²SCAN without spin–orbit coupling or phonons, as the bare bands' conductivity masses, averaged over each edge's carriers at 300 K", "program": "The DFT code and BoltzTraP2 26.3.1", "known_error": "We have no test on magnets, whose masses depend strongly on the functional."}, "notes": ["A carrier's mass is the harmonic mean over directions.", "The distance to the next band is the least at one k-point, among the states within 0.1 eV of the edge.", "The moments are held in their order, which a real crystal may have lost at 300 K. Another order, even of nearly the same energy, can halve or double a heavy mass.", "Values are capped at 50 mₑ. A heavier mass is only rough, and the interpolation's noise can make it far too light.", "The remaining notes are on the crystal's structure and ground state.", "r²SCAN's large moments can open a gap in a chalcogenide or pnictide of Fe, Co or Ni that is really a metal, as FeSe is, though a real gap may also be over twice as wide.", "r²SCAN can choose the wrong magnetic order, or give one to a crystal that really has none.", "r²SCAN puts the magnetic metals Cr, Fe and Co too low in energy beside many of their compounds, so this crystal's energy above the hull may be too high."], "caution": "Some of these results are doubtful; see the notes after them.", "values": {"electron_mass_mₑ": 0.98, "electron_masses_by_direction_mₑ": {"along b": 0.39, "along c": 1.9, "normal to the bc plane": "over 50"}, "electron_density_of_states_mass_mₑ": 1.7, "effective_density_of_conduction_states_at_300_K_per_cm3": 5.6e+19, "distance_to_the_next_conduction_band_of_its_spin_eV": 0.16, "hole_mass_mₑ": 0.78, "hole_masses_by_direction_mₑ": {"along b": 0.4, "along c": 0.75, "normal to the bc plane": "over 50"}, "hole_density_of_states_mass_mₑ": 2.0, "effective_density_of_valence_states_at_300_K_per_cm3": 6.9e+19, "distance_to_the_next_valence_band_of_its_spin_eV": 0.27}, "structure": {"cell": {"a": 8.671, "b": 3.571, "c": 9.575, "beta": 117.38}, "sites": [["Rb", "2e", 0.011, 0.25, 0.2543], ["Fe", "2e", 0.5215, 0.25, 0.6068], ["Nb", "2e", 0.474, 0.25, 0.1728], ["S", "2e", 0.3403, 0.25, 0.8673], ["S", "2e", 0.6785, 0.25, 0.4573], ["S", "2e", 0.7402, 0.25, 0.8568]], "relaxed_in": "r²SCAN", "starting_structure": "a calculated one from the Open Quantum Materials Database"}, "ground_state": {"method": "r²SCAN", "program": "dft", "energy_above_hull_meV_per_atom": 35, "magnetic_order": "antiferromagnetic", "kind_of_order_is_decided_in_this_method": false}, "notes_on_the_results": {"notes": ["Electrons: 0.39 mₑ along b, 1.91 along c and 210 normal to the bc plane, with a harmonic mean of 0.98. Their density-of-states mass, with all bands and valleys, is 1.72 mₑ. At the edge's own wavevector, the next band of its spin lies 0.34 eV higher. Among the states within 0.1 eV of the edge, that vertical distance falls to about 0.16 eV.", "Holes: 0.40 mₑ along b, 0.75 along c and 230 normal to the bc plane, with a harmonic mean of 0.78. Their density-of-states mass, with all bands and valleys, is 1.96 mₑ. At the edge's own wavevector, the next band of its spin lies 0.42 eV lower. Among the states within 0.1 eV of the edge, that vertical distance falls to about 0.27 eV.", "The gap of these bands, 0.18 eV, is well under HSE06's, 0.64, but HSE06 can overstate the gaps of such compounds, so either may be the nearer.", "The real crystal may be a metal, without these band edges.", "The magnetic cell is twice as large as the crystal's primitive cell. That folds the bands, so the next band can be the same one, brought from another wavevector.", "The remaining notes are on the crystal's structure and ground state.", "The magnetic order is undecided, since the lowest states are too close to rank with confidence."]}, "run_times": {"this_property": ["r²SCAN single point with band energies, 7 runs (24 atoms, 192 k-points, spin-polarised): from 81 s (bands at 32 k-points) to 6.0 min (bands at 320 k-points) on 16 vCPUs (Intel Xeon), summing to 23 min.", "BoltzTraP2, band interpolation and Boltzmann transport (24 atoms, 12 bands, 690 irreducible k-points): 21 s on 4 vCPUs (Intel Xeon).", "Together these used 6.1 vCPU-hours."]}}